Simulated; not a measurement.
{"formula": "RbAgHfTeSe2", "space_group": "P2_1/m", "property": "orbital make-up of the electronic states", "method": {"name": "r²SCAN+rVV10, with Löwdin's projections of the states", "program": "our DFT code", "known_error": "In our tests on 61 crystals, our DFT code and VASP agreed within 0.05 eV on a centre and 1 point on a share nine times in ten, but another choice of orbitals often changes a share by 10 to 60% of itself, and typically moves a centre by 0.1 eV, or by 0.3 for an early metal's d and 0.7 for a metal's p."}, "notes": ["Our DFT code projects the states on free atoms' orbitals, made orthogonal by Löwdin's method, and our own script averages over energy, so counts and shares are approximate.", "A shell's centre is the mean energy of the middle 80% of its filled states, over all its element's atoms, and its marks are the means around their 10% and 90% points. Its count includes its share of the bonds, so a formally empty shell has one too.", "Energies are from the valence-band top, and states are counted down to −12 eV, or −17 for Rb 4p, Hf 5d, Te 5s, Te 5p and Se 4p. A shell may have gaps between its marks, so its centre is a mean and needn't be a level. Weight in a distant band can pull a mark far out, and the centre too.", "The shares of the highest filled and the lowest empty state are means over any states that are degenerate with them. Those within 0.3 eV can differ, since a flatter band nearby can outweigh that state.", "The rest of the states lies in shells that aren't named, such as most elements' outer s, or in no orbital, as between the atoms. Most metals' empty p shells aren't projected on, so their neighbours' counts and shares take in part of that weight.", "The remaining notes are on the crystal's structure and ground state.", "The ground state's two gaps alone don't show whether spin–orbit coupling has inverted the bands.", "r²SCAN+rVV10 puts Cu's and Ag's filled d levels too high, so such a compound's gap is typically 0.6 to 1.1 eV too narrow, and can close."], "values": {"filled_shells": {"Rb 4p": {"electrons_per_atom": 6.0, "centre_eV": -12.0, "lower_mark_eV": -12.2, "upper_mark_eV": -11.7}, "Ag 4d": {"electrons_per_atom": 9.8, "centre_eV": -4.97, "lower_mark_eV": -5.8, "upper_mark_eV": -3.2}, "Hf 5d": {"electrons_per_atom": 2.7, "centre_eV": null, "lower_mark_eV": null, "upper_mark_eV": -1.9}, "Te 5s": {"electrons_per_atom": 1.8, "centre_eV": -11.55, "lower_mark_eV": -12.2, "upper_mark_eV": -8.2}, "Te 5p": {"electrons_per_atom": 4.7, "centre_eV": -2.87, "lower_mark_eV": -5.4, "upper_mark_eV": -1.1}, "Se 4p": {"electrons_per_atom": 4.7, "centre_eV": -3.6, "lower_mark_eV": -5.4, "upper_mark_eV": -1.9}}, "shares_within_0.3_eV_of_the_valence_band_top_percent": {"Te 5p": 67, "Hf 5d": 17, "Ag 4d": 10, "Se 4p": 4, "the rest": 2}, "shares_within_0.3_eV_of_the_conduction_band_bottom_percent": {"Hf 5d": 75, "Se 4p": 9, "Te 5p": 2, "Ag 4d": 1, "the rest": 13}, "shares_of_the_highest_filled_state_percent": {"Te 5p": 68, "Hf 5d": 16, "Ag 4d": 10, "Se 4p": 5, "the rest": 1}, "shares_of_the_lowest_empty_state_percent": {"Hf 5d": 77, "Se 4p": 8, "the rest": 15}}, "structure": {"cell": {"a": 8.71, "b": 4.011, "c": 10.268, "beta": 110.7}, "sites": [["Rb", "2e", 0.2264, 0.25, 0.2498], ["Ag", "2e", 0.0715, 0.25, 0.6017], ["Hf", "2e", 0.6814, 0.25, 0.154], ["Te", "2e", 0.7223, 0.25, 0.4408], ["Se", "2e", 0.1214, 0.25, 0.8696], ["Se", "2e", 0.5409, 0.25, 0.8724]], "relaxed_in": "r²SCAN+rVV10", "starting_structure": "a calculated one from the Open Quantum Materials Database"}, "ground_state": {"method": "r²SCAN+rVV10", "program": "our DFT code", "energy_above_hull_meV_per_atom": 0, "magnetic_order": "none"}, "notes_on_the_results": {"notes": ["Part of Hf 5d lies far down, among the s bands, which pull its lower mark down to −10.8 eV, and can pull its centre too, which comes out at −4.19 eV, so neither is given as a value.", "The highest energy at which Rb 4p holds most of the states is −11.81 eV, and the next band begins 0.15 eV above that.", "These states are calculated without spin–orbit coupling, which would split Hf 5d, Rb 4p, Se 4p and Te 5p, and could mix or swap the make-up of the band edges."]}, "run_times": {"this_property": ["Our DFT code, r²SCAN+rVV10 single point with density of states (12 atoms, 84 k-points, 588-point k-mesh for the density of states): 64 s on 16 vCPUs (Intel Xeon)."]}}